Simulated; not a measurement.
{"formula": "MgAl2S4", "space_group": "I-4", "property": "electric field gradients and quadrupole couplings", "method": {"name": "r²SCAN", "program": "dft", "known_error": "In our tests on 74 crystals, 83 quadrupole couplings of various elements lay typically 10% from the measured ones, and within 25% four times in five, though small ones can be far off."}, "notes": ["The gradients are for atoms at rest. Vzz is the tensor's principal value of largest size. A coupling is the size of eQVzz/h, for the isotope's tabulated quadrupole moment Q (Stone, IAEA, INDC(NDS)-0833, 2021). A site's number counts its element's sites in the structure's order.", "The remaining notes are on the crystal's structure and ground state.", "The gap in r²SCAN is typically 20 to 30% too narrow, by our tests."], "values": {"sites": {"Mg": {"Vzz_1e21_V_per_m2": 0.81, "asymmetry": 0.0, "isotope": "25Mg", "quadrupole_coupling_size_MHz": 3.88, "highest_NQR_line_MHz": 1.16}, "Al1": {"Vzz_1e21_V_per_m2": 0.042, "asymmetry": 0.0, "Vzz_axis": "along c", "isotope": "27Al", "quadrupole_coupling_size_MHz": 0.149, "highest_NQR_line_MHz": 0.045}, "Al2": {"Vzz_1e21_V_per_m2": 0.063, "asymmetry": 0.0, "Vzz_axis": "along c", "isotope": "27Al", "quadrupole_coupling_size_MHz": 0.224, "highest_NQR_line_MHz": 0.067}, "S": {"Vzz_1e21_V_per_m2": -6.69, "asymmetry": 0.75, "isotope": "33S", "quadrupole_coupling_size_MHz": 11.2, "highest_NQR_line_MHz": 6.12}}}, "structure": {"cell": {"a": 5.525, "c": 10.157}, "sites": [["Mg", "2a", 0, 0, 0], ["Al", "2b", 0, 0, 0.5], ["Al", "2c", 0, 0.5, 0.25], ["S", "8g", 0.2275, 0.242, 0.3696]], "relaxed_in": "r²SCAN", "starting_structure": "a calculated one from the Open Quantum Materials Database"}, "ground_state": {"method": "r²SCAN", "program": "dft", "energy_above_hull_meV_per_atom": 7, "magnetic_order": "none"}, "notes_on_the_results": {"notes": ["By Löwdin's projections, Al1's p orbital along the axis of Vzz holds 0.51 electrons, and the two across it 0.54 each on average; Al2's p orbital along the axis of Vzz holds 0.56 electrons, and the two across it 0.54 each on average. These counts move charge from anions to cations, so they compare only between sites with like neighbours, and to about 0.03 electron. In our tests an imbalance of under 0.2 electron followed the gradient poorly.", "The remaining notes are on the crystal's structure and ground state.", "The crystal lies 7 meV per atom above another structure of this formula, a measured one (COD 1536643) in space group Pnma."]}, "run_times": {"this_property": ["r²SCAN single point with electric field gradients (7 atoms, 245 k-points): 7 s on 4 vCPUs (AMD EPYC).", "r²SCAN single point (7 atoms, 245 k-points): 8 s on 4 vCPUs (AMD EPYC).", "Together these used 60 vCPU-seconds."]}}